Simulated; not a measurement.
{"material": "ZrO2 with Sc on 12.5% of the cation sites and Nb on 12.5% of the cation sites, stress-free", "series": ["Fluorite oxides with 4 Sc on cation sites and 4 Nb on cation sites, in a cell of 32 formula units, stress-free: the host changes", "ZrO2 with 4 X on cation sites and 4 Nb on cation sites, in a cell of 32 formula units, stress-free: the element X changes", "ZrO2 with n Sc on cation sites and n Nb on cation sites, in a cell of 32 formula units, stress-free: the number n changes"], "method": "Plane-wave PAW DFT in our DFT code, with static nuclei, in a neutral periodic cell of 32 formula units, Zr24Sc4Nb4O64. Structures were searched with the learned potential PET-MAD, which also proposed the steps, and relaxed on r²SCAN+rVV10's forces at the k-point (¼, ¼, ¼). Values in r²SCAN, PBEsol and LDA are each relaxed again in that functional, on its own lattice, and HSE06's are single points on the r²SCAN+rVV10 structures. Energies, gaps and charges are taken on four k-points that include Γ, after a search for lower electronic states, which also tries spin in the main method, and in the others if the gap is narrow. A gap is between the last filled and the first empty level there, a defect's included. The smooth cutoff is centred at 570 eV, or 510 eV in HSE06. The cell's edges are free and its angles held. The polar phase's long axis is a, its polar and spacer layers alternate along b, and its polar axis is c. Space groups are those of the pure oxides. The starting state was tested for a plateau by relaxing its atoms further, towards 0.001 eV/Å, and then its cell if they moved, and any fall of over 0.5 meV per formula unit was kept. The reversed states and any minimum on a route weren't tested so. The cations are in one fixed quasi-random arrangement. VASP 6.6.1 repeated the r²SCAN+rVV10 points at (¼, ¼, ¼) and 600 eV. Coordinations are Hoppe's effective ones, with their weighted bond lengths. The dopants' and vacancies' sites aren't searched again in the reversed state, so it can differ in energy. Uniform reversal is a climbing elastic band on which the rows of anions along c are held in step, as is the ions' net shift along a and b. The atoms are otherwise free. A barrier is its top over the starting state. That top wasn't tested for a second unstable direction, so a lower way may lie beside it. The polarisation is half the charge that a reversal moves along c, by Berry phases. Those phases, and the images' and the reversed state's energies, are at (¼, ¼, ¼). The steepest slope is the field along c at which the band's own path would run downhill throughout. Nothing is relaxed in a field, so it only estimates the intrinsic coercive field. Real films switch by nuclei and moving walls, at lower fields. The free path holds no atoms, and its barrier depends on the cell's size. It was searched with PET-MAD, on which its way between the saddles rests. The other methods have only the saddle that is highest in the main one.", "known_errors": ["The checks against measurements give mean differences, for r²SCAN+rVV10 unless another method is named. Our marks were set beforehand. A value's is in brackets, and changes between compositions or stresses have to be within 50% of their size, with 80% going the right way.", "The polarisation by the tetragonal route, against spontaneous ones inferred from Y-doped HfO2 films: 12% off on 3 values (mark 20%). This met our marks.", "That polarisation, against √3 times the remanent one of (111) HfO2 films with Ce, Y or Zr: 2.1 times as large on 5 values (mark 20%); the changes are 46% off; 2 of 2 go the right way. This missed our marks. A remanent value counts only the part of a film that is polar and switches.", "The steepest slope of a uniform reversal's energy against its polarisation, on the route where it's least, against the coercive fields along c of (111) HfO2 films with Ce, Y or Zr: 7.7 times as large on 5 values (mark 50%). This missed our marks. Films switch by nuclei and moving walls.", "Barriers have no measured values. Other dopants weren't checked, nor the effects of vacancies or strain.", "VASP's r²SCAN+rVV10 differs by 4% on 22 barriers (of 74 meV per formula unit on average).", "In undoped crystals, on 24 barriers (of 106 meV per formula unit on average), the differences from the RPA are 5% for r²SCAN+rVV10, 7% for r²SCAN, 5% for PBEsol, 9% for LDA and 12% for HSE06.", "The free path is searched twice, the second time harder, and the lower sound one is kept. ", "Our DFT code warns that the Berry phases' mesh is coarse, but 2×2×4 k-points changed 15 polarisations by 0.3% at most.", "Another quasi-random arrangement of the dopants changed 48 uniform barriers by 11% on average, and 37 meV per formula unit at most."], "starting_state": {"r²SCAN+rVV10": {"a_b_c_A": [5.249, 5.027, 5.058], "volume_per_cation_site_A3": 33.36, "by_element": {"Sc": {"coordination": 6.6, "bond_A": 2.155, "bader_charge_e": 2.13}, "Zr": {"coordination": 6.7, "bond_A": 2.141, "bader_charge_e": 2.69}, "Nb": {"coordination": 6.4, "bond_A": 2.038, "bader_charge_e": 2.88}, "O": {"coordination": 3.3, "bond_A": 2.125, "bader_charge_e": -1.32}}, "mean_anion_shifts_from_fluorite_A": {"tetragonal_along_a": 0.363, "polar_along_c": 0.284, "antipolar_along_c": 0.282}}, "gap_eV": {"r²SCAN+rVV10": 3.47, "HSE06": 4.56}}, "uniform_reversal": {"by the tetragonal structure": {"motion": "The threefold oxygens go back through their fluorite sites, and the same layers end polar.", "barrier_meV_per_formula_unit": {"r²SCAN+rVV10": 39.2, "r²SCAN": 37.2, "PBEsol": 40.1, "HSE06": 35.9, "r²SCAN+rVV10 in VASP": 39.1}, "polarisation_uC_per_cm2": {"r²SCAN+rVV10": 54.3, "r²SCAN": 52.0, "PBEsol": 55.3, "LDA": 57.9}, "steepest_slope_as_a_field_there_and_back_MV_per_cm": {"r²SCAN+rVV10": [9.1, 10.0], "r²SCAN": [8.0, 9.5], "PBEsol": [9.3, 10.6]}, "reversed_state's_energy_meV_per_formula_unit": {"r²SCAN+rVV10": -0.6, "r²SCAN": -0.5, "PBEsol": -0.5, "LDA": -0.7}, "no_field": "In LDA the band takes another way, or is too irregular for one.", "r²SCAN+rVV10": {"tetragonal_minimum": "yes", "anions'_mean_travel_against_the_cations_A": 0.569, "effective_charge_of_an_anion_over_that_travel_e": -1.99, "images": {"charge_switched_uC_per_cm2": [0.0, 7.8, 15.8, 23.8, 31.6, 43.0, 54.4, 66.2, 77.7, 85.2, 92.9, 100.6, 108.6], "energy_meV_per_formula_unit": [0.0, 6.9, 21.4, 33.9, 37.8, 30.9, 24.1, 31.6, 39.3, 35.3, 22.3, 6.7, -0.6], "largest_force_left_eV_per_A": 0.05}}, "top": {"r²SCAN+rVV10": {"a_b_c_A": [5.232, 5.064, 5.067], "volume_per_cation_site_A3": 33.56, "by_element": {"Sc": {"coordination": 6.2, "bond_A": 2.142, "bader_charge_e": 2.14}, "Zr": {"coordination": 6.4, "bond_A": 2.135, "bader_charge_e": 2.69}, "Nb": {"coordination": 5.0, "bond_A": 1.967, "bader_charge_e": 2.86}, "O": {"coordination": 3.1, "bond_A": 2.11, "bader_charge_e": -1.32}}, "mean_anion_shifts_from_fluorite_A": {"tetragonal_along_a": 0.318, "polar_along_c": -0.118, "antipolar_along_c": -0.098}}, "gap_eV": {"r²SCAN+rVV10": 3.65, "HSE06": 4.74}}}, "with the layers changing roles": {"motion": "The spacer layers turn polar as the polar ones turn into spacers. Halfway is the Pbcn structure, or the tetragonal one where the antipolar shift vanishes.", "barrier_meV_per_formula_unit": {"r²SCAN+rVV10": 80.1, "r²SCAN": 53.9, "PBEsol": 81.8, "HSE06": 37.9, "r²SCAN+rVV10 in VASP": 79.3}, "HSE06_along_the_band": {"about": "The r²SCAN+rVV10 top is image 8, where the start is 0. HSE06 was run on each inner image whose r²SCAN+rVV10 energy over the start is positive and exceeds 80% of HSE06's at that top, and its highest counts as its top. Its own path wasn't relaxed.", "energy_by_image_meV_per_formula_unit": {"2": 19.5, "3": 30.8, "4": 21.6, "5": 12.1, "6": 3.8, "7": 15.4, "8": 30.9, "9": 37.9, "10": 25.7}}, "another_way": "In r²SCAN+rVV10 this band keeps an antipolar shift halfway, as the Pbcn structure does. A second band to the same state, begun by the tetragonal structure, has a barrier of 41.9 meV per formula unit. So this route's other values aren't for the lowest way to that state.", "polarisation_uC_per_cm2": {"r²SCAN+rVV10": 54.2, "r²SCAN": 51.6, "PBEsol": 55.1, "LDA": 57.8}, "steepest_slope_as_a_field_there_and_back_MV_per_cm": {"r²SCAN+rVV10": [12.8, 12.8], "r²SCAN": [9.9, 9.7], "PBEsol": [13.0, 12.9]}, "reversed_state's_energy_meV_per_formula_unit": {"r²SCAN+rVV10": 2.8, "r²SCAN": 3.1, "PBEsol": 2.8, "LDA": 2.6}, "no_field": "In LDA the band takes another way, or is too irregular for one.", "antipolar_shift_near_halfway_A": {"r²SCAN+rVV10": 0.37, "r²SCAN": 0.38, "PBEsol": 0.38, "LDA": 0.01}, "r²SCAN+rVV10": {"anions'_mean_travel_against_the_cations_A": 0.571, "effective_charge_of_an_anion_over_that_travel_e": -1.98, "images": {"charge_switched_uC_per_cm2": [0.0, 10.9, 22.6, 34.5, 45.7, 48.7, 52.4, 56.3, 62.1, 72.8, 84.6, 97.1, 108.4], "energy_meV_per_formula_unit": [0.0, 11.6, 40.0, 67.6, 77.0, 75.9, 74.4, 77.1, 80.2, 71.4, 44.3, 14.1, 2.8], "largest_force_left_eV_per_A": 0.04}}, "top": {"r²SCAN+rVV10": {"a_b_c_A": [5.538, 5.009, 5.128], "volume_per_cation_site_A3": 35.57, "by_element": {"Sc": {"coordination": 5.7, "bond_A": 2.109, "bader_charge_e": 2.14}, "Zr": {"coordination": 5.7, "bond_A": 2.092, "bader_charge_e": 2.69}, "Nb": {"coordination": 5.4, "bond_A": 1.974, "bader_charge_e": 2.89}, "O": {"coordination": 2.8, "bond_A": 2.075, "bader_charge_e": -1.32}}, "mean_anion_shifts_from_fluorite_A": {"tetragonal_along_a": 0.495, "polar_along_c": -0.052, "antipolar_along_c": 0.305}}, "gap_eV": {"r²SCAN+rVV10": 3.93, "HSE06": 5.02}}}, "across the cation planes": {"motion": "The threefold oxygens go on through a plane of cations, by the Pbcm structure. That moves charge the opposite way to the other two routes.", "barrier_meV_per_formula_unit": {"r²SCAN+rVV10": 119.0, "r²SCAN": 130.4, "PBEsol": 121.9, "LDA": 119.5, "HSE06": 149.2, "r²SCAN+rVV10 in VASP": 119.2}, "polarisation_uC_per_cm2": {"r²SCAN+rVV10": 67.0, "r²SCAN": 68.7, "PBEsol": 66.6, "LDA": 66.0}, "steepest_slope_as_a_field_there_and_back_MV_per_cm": {"r²SCAN+rVV10": [14.2, 13.6], "r²SCAN": [14.9, 14.3], "PBEsol": [15.0, 14.3], "LDA": [15.3, 14.5]}, "reversed_state's_energy_meV_per_formula_unit": {"r²SCAN+rVV10": 1.0, "r²SCAN": 1.4, "PBEsol": 1.0, "LDA": 0.6}, "r²SCAN+rVV10": {"anions'_mean_travel_against_the_cations_A": 0.694, "effective_charge_of_an_anion_over_that_travel_e": -2.01, "images": {"charge_switched_uC_per_cm2": [0.0, 9.0, 20.3, 33.8, 49.0, 66.9, 84.0, 99.7, 113.5, 125.0, 134.0], "energy_meV_per_formula_unit": [0.0, 7.1, 32.9, 72.2, 105.8, 118.9, 106.2, 72.9, 34.5, 8.3, 1.0], "largest_force_left_eV_per_A": 0.04}}, "top": {"r²SCAN+rVV10": {"a_b_c_A": [5.262, 4.963, 4.996], "volume_per_cation_site_A3": 32.62, "by_element": {"Sc": {"coordination": 5.8, "bond_A": 2.118, "bader_charge_e": 2.12}, "Zr": {"coordination": 6.3, "bond_A": 2.131, "bader_charge_e": 2.68}, "Nb": {"coordination": 5.9, "bond_A": 2.01, "bader_charge_e": 2.86}, "O": {"coordination": 3.0, "bond_A": 2.097, "bader_charge_e": -1.31}}, "mean_anion_shifts_from_fluorite_A": {"tetragonal_along_a": 0.365, "polar_along_c": 0.621, "antipolar_along_c": 0.621}}, "gap_eV": {"r²SCAN+rVV10": 3.5, "HSE06": 4.56}}}}, "easiest_uniform_route": {"r²SCAN+rVV10": "by the tetragonal structure", "HSE06": "by the tetragonal structure or with the layers changing roles (within 2 meV)", "r²SCAN+rVV10 in VASP": "by the tetragonal structure", "note": "r²SCAN+rVV10 counts the second band with the layers changing roles. The other methods have only the first bands."}, "lowest_free_path_found": {"search": "PET-MAD relaxed 14 paths, towards 3 reversed states. The one that was kept, by its r²SCAN+rVV10 top, began as the route by the tetragonal structure, taken as a moving front. It has 2 high summits in PET-MAD, of which r²SCAN+rVV10 refined 1. No path began from the second, lower band with the layers changing roles, which might have led to a lower one.", "barrier_meV_per_formula_unit": {"r²SCAN+rVV10": 34.8, "r²SCAN": 31.2, "PBEsol": 35.2, "LDA": 35.2, "HSE06": 30.1, "r²SCAN+rVV10 in VASP": 34.6}, "r²SCAN+rVV10": {"barrier_eV_per_cell": 1.11, "barrier_over_the_lowest_uniform_one": 0.89, "rows_of_oxygen_at_the_top": {"under a fifth of the way": 1, "on their way": 7, "over four fifths of the way": 0}}, "top": {"r²SCAN+rVV10": {"a_b_c_A": [5.236, 5.062, 5.069], "volume_per_cation_site_A3": 33.59, "by_element": {"Sc": {"coordination": 6.1, "bond_A": 2.141, "bader_charge_e": 2.14}, "Zr": {"coordination": 6.4, "bond_A": 2.137, "bader_charge_e": 2.69}, "Nb": {"coordination": 5.1, "bond_A": 1.97, "bader_charge_e": 2.86}, "O": {"coordination": 3.1, "bond_A": 2.111, "bader_charge_e": -1.32}}, "mean_anion_shifts_from_fluorite_A": {"tetragonal_along_a": 0.319, "polar_along_c": 0.113, "antipolar_along_c": 0.098}}, "gap_eV": {"r²SCAN+rVV10": 3.62, "HSE06": 4.72}}}, "changes": {"from": "ZrO2, stress-free", "the barrier to uniform reversal by the tetragonal structure, in meV per formula unit": {"r²SCAN+rVV10": -3.0, "r²SCAN": -3.6, "PBEsol": -1.4, "HSE06": -5.2, "methods_agree_on_the_sign": "too close to tell among these, but there is no value in LDA"}, "the barrier to uniform reversal with the layers changing roles, in meV per formula unit": {"r²SCAN+rVV10": -29.0, "r²SCAN": -25.3, "PBEsol": -26.2, "HSE06": -21.6, "methods_agree_on_the_sign": "yes among these, but there is no value in LDA", "note": "The other case's record lists a doubt on this."}, "the barrier to uniform reversal across the cation planes, in meV per formula unit": {"r²SCAN+rVV10": -10.1, "r²SCAN": -12.0, "PBEsol": -12.9, "LDA": -11.2, "HSE06": -14.6, "methods_agree_on_the_sign": "yes"}, "the barrier on the lowest free path found, in meV per formula unit": {"r²SCAN+rVV10": -7.4, "r²SCAN": -9.6, "PBEsol": -6.4, "LDA": -3.1, "HSE06": -10.8, "methods_agree_on_the_sign": "yes", "note": "The two paths differ in kind, as only one has its rows in step at its top."}, "the polarisation that reverses by the tetragonal structure, in μC/cm²": {"r²SCAN+rVV10": 0.6, "r²SCAN": 0.3, "PBEsol": 0.8, "LDA": 1.5, "methods_agree_on_the_sign": "too close to tell"}, "the polarisation that reverses across the cation planes, in μC/cm²": {"r²SCAN+rVV10": 0.5, "r²SCAN": 0.9, "PBEsol": 0.4, "LDA": -0.1, "methods_agree_on_the_sign": "too close to tell"}}, "r²SCAN+rVV10_structure_at_the_top_by_the_tetragonal_structure": {"cell_A": [[10.464, 0.0, 0.0], [0.0, 10.128, 0.0], [0.0, 0.0, 10.135]], "fractional_positions": {"Sc": "0.9893 0.0024 0.0293; 0.5085 0.2478 0.2750; 0.4919 0.5009 0.5215; 0.7460 0.7523 0.0265", "Zr": "0.9891 0.0030 0.5244; 0.9977 0.2422 0.2761; 0.0080 0.2430 0.7836; 0.9964 0.4987 0.0298; 0.9978 0.5044 0.5282; 0.0067 0.7533 0.2673; 0.0115 0.7487 0.7804; 0.2594 0.0062 0.2746; 0.2560 0.0036 0.7769; 0.2410 0.2388 0.0298; 0.2440 0.2439 0.5304; 0.2564 0.4980 0.7754; 0.2466 0.7433 0.0289; 0.2406 0.7543 0.5237; 0.4971 0.0080 0.0295; 0.4959 0.0038 0.5229; 0.5091 0.2502 0.7667; 0.4927 0.5006 0.0238; 0.5076 0.7485 0.2767; 0.7532 0.9961 0.2709; 0.7585 0.0034 0.7829; 0.7420 0.2462 0.0293; 0.7441 0.2457 0.5239; 0.7458 0.7493 0.5252", "Nb": "0.2625 0.4986 0.2826; 0.5071 0.7438 0.7778; 0.7532 0.5078 0.2758; 0.7613 0.5080 0.7771", "O": "0.1412 0.1139 0.1537; 0.1023 0.1278 0.4041; 0.1443 0.1176 0.6516; 0.1076 0.1139 0.9020; 0.0823 0.3535 0.1314; 0.1660 0.3753 0.3816; 0.0908 0.3645 0.6364; 0.1617 0.3604 0.8845; 0.1571 0.6086 0.1579; 0.0988 0.6237 0.4009; 0.1536 0.6194 0.6507; 0.1038 0.6156 0.9063; 0.0955 0.8538 0.1211; 0.1546 0.8713 0.3785; 0.0847 0.8608 0.6269; 0.1741 0.8509 0.8703; 0.3927 0.1376 0.1498; 0.3534 0.1305 0.4029; 0.3950 0.1361 0.6494; 0.3566 0.1241 0.9031; 0.3259 0.4011 0.1286; 0.4123 0.3980 0.3666; 0.3413 0.3910 0.6281; 0.4123 0.3840 0.8797; 0.4029 0.6382 0.1425; 0.3451 0.6327 0.3897; 0.4081 0.6452 0.6471; 0.3554 0.6316 0.8921; 0.3448 0.8921 0.1258; 0.4067 0.8835 0.3813; 0.3334 0.8987 0.6225; 0.4224 0.8805 0.8717; 0.6427 0.1122 0.1482; 0.6045 0.1288 0.4053; 0.6461 0.1114 0.6510; 0.6063 0.1295 0.9017; 0.5819 0.3522 0.1146; 0.6702 0.3712 0.3665; 0.5889 0.3533 0.6148; 0.6673 0.3781 0.8714; 0.6531 0.6061 0.1493; 0.6044 0.6221 0.3983; 0.6584 0.6118 0.6559; 0.5988 0.6243 0.8939; 0.5972 0.8626 0.1371; 0.6521 0.8725 0.3929; 0.5811 0.8495 0.6355; 0.6613 0.8651 0.8827; 0.8864 0.1357 0.1491; 0.8519 0.1201 0.3985; 0.8962 0.1421 0.6454; 0.8557 0.1352 0.8993; 0.8328 0.3894 0.1463; 0.9112 0.3738 0.3993; 0.8348 0.3974 0.6437; 0.9096 0.3852 0.8898; 0.9009 0.6259 0.1513; 0.8461 0.6179 0.3969; 0.9018 0.6396 0.6448; 0.8499 0.6273 0.8932; 0.8494 0.8809 0.1392; 0.9026 0.8712 0.3902; 0.8318 0.8962 0.6284; 0.9152 0.8881 0.8784"}}, "notes_on_the_results": {"doubts": ["In LDA the band by the tetragonal structure settled on another way than in r²SCAN+rVV10, so its top (44.3 meV per formula unit) isn't counted as this route's barrier.", "In LDA the band with the layers changing roles settled on another way than in r²SCAN+rVV10, so its top (43.0 meV per formula unit) isn't counted as this route's barrier."]}, "run_times": ["tighter r²SCAN+rVV10 relaxations of the phases in our DFT code, 15 runs (96 atoms): 46 to 171 s each on 8 vCPUs (AMD EPYC, Intel Xeon).", "one route's r²SCAN+rVV10 relaxations and elastic bands in our DFT code, with starts and steps from PET-MAD, 4 runs (96 atoms): 774 to 1,107 s each on 8 vCPUs (AMD EPYC, Intel Xeon).", "a search for paths with PET-MAD, and its r²SCAN+rVV10 saddles in our DFT code, 2 runs (96 atoms): 1,337 to 1,530 s each on 16 vCPUs (AMD EPYC).", "r²SCAN+rVV10 single points in our DFT code, with a search for lower electronic states and Bader charges (96 atoms): 1,047 s on 16 vCPUs (AMD EPYC).", "the phases, bands and saddle relaxed again in r²SCAN, in our DFT code, with steps from PET-MAD (96 atoms): 1,795 s on 8 vCPUs (AMD EPYC).", "tighter r²SCAN relaxations of the phases in our DFT code (96 atoms): 264 s on 8 vCPUs (AMD EPYC).", "r²SCAN single points in our DFT code, with a search for lower electronic states (96 atoms): 370 s on 16 vCPUs (AMD EPYC).", "the phases, bands and saddle relaxed again in PBEsol, in our DFT code, with steps from PET-MAD (96 atoms): 926 s on 8 vCPUs (AMD EPYC).", "tighter PBEsol relaxations of the phases in our DFT code (96 atoms): 476 s on 8 vCPUs (Intel Xeon).", "PBEsol single points in our DFT code, with a search for lower electronic states (96 atoms): 106 s on 16 vCPUs (AMD EPYC).", "the phases, bands and saddle relaxed again in LDA, in our DFT code, with steps from PET-MAD (96 atoms): 2,668 s on 8 vCPUs (AMD EPYC).", "tighter LDA relaxations of the phases in our DFT code (96 atoms): 222 s on 8 vCPUs (Intel Xeon).", "LDA single points in our DFT code, with a search for lower electronic states (96 atoms): 75 s on 16 vCPUs (AMD EPYC).", "HSE06 single points in our DFT code, with a search for lower electronic states (96 atoms): 62 s on one H200.", "r²SCAN+rVV10 single points in our DFT code, with a search for lower electronic states and Berry phases (96 atoms): 1,130 s on 16 vCPUs (AMD EPYC).", "r²SCAN single points in our DFT code, with a search for lower electronic states and Berry phases (96 atoms): 727 s on 16 vCPUs (AMD EPYC).", "PBEsol single points in our DFT code, with a search for lower electronic states and Berry phases (96 atoms): 317 s on 16 vCPUs (AMD EPYC).", "LDA single points in our DFT code, with a search for lower electronic states and Berry phases (96 atoms): 293 s on 16 vCPUs (AMD EPYC).", "r²SCAN+rVV10 single points in our DFT code, with a search for lower electronic states, 3 runs (96 atoms): 146 to 192 s each on 16 vCPUs (AMD EPYC, Intel Xeon).", "HSE06 single points in our DFT code, with a search for lower electronic states (96 atoms): 61 s on one H100."]}